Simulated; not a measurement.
{"formula": "Eu2W3O12", "space_group": "C2/c", "property": "a calculation that gave no result", "of": "the electronic and static permittivities, Born charges and optical vibrations at Γ", "method": {"name": "the dielectric response, starting from the crystal as relaxed in HSEsol", "program": "our DFT code", "in_general": "Perturbation theory gives the electronic permittivity and, except in most magnets, the Born charges. Where it can't take the ground state's functional, another stands in. Harmonic vibrations give the ions' part. Against measurements, r²SCAN's electronic permittivity was typically 5% off (HSE06's 2%), at worst 31% high or 66% low, and the top frequency 3%. Across 120 crystals, r²SCAN's static permittivity was typically 4% off below 20, and 21% above. Our DFT code gives the electrons' response and force constants. A repeat uses VASP. Our own scripts take slopes where runs give only forces or Berry phases, impose symmetry and sum rules, find the modes, and apply Gonze and Lee's formulas."}, "notes": ["Its times may leave out other runs that it had begun."], "structure": {"cell": {"a": 7.639, "b": 11.298, "c": 11.364, "beta": 109.12}, "sites": [["Eu", "8f", 0.1642, 0.123, 0.0925], ["W", "4e", 0, 0.866, 0.25], ["W", "8f", 0.1452, 0.3932, 0.552], ["O", "8f", 0.0562, 0.2829, 0.4427], ["O", "8f", 0.061, 0.4639, 0.9235], ["O", "8f", 0.1273, 0.2108, 0.8908], ["O", "8f", 0.1368, 0.0468, 0.4568], ["O", "8f", 0.1652, 0.0434, 0.7196], ["O", "8f", 0.2204, 0.3205, 0.6984]], "relaxed_in": "HSEsol", "starting_structure": "a measured one from the Crystallography Open Database"}, "notes_on_the_results": {"notes": ["It was stopped before it finished."]}, "run_times": {"this_calculation": ["Our DFT code, HSEsol DFPT Γ-point phonons with their ground state, unfinished (34 atoms, 12 k-points, spin-polarised): 10 h on 32 vCPUs (Intel Xeon)."]}}